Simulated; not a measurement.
{"formula": "Ce2S3", "space_group": "Pnma", "property": "plasma frequency and Fermi velocity", "method": {"name": "r²SCAN", "program": "The DFT code and BoltzTraP2 26.3.1", "known_error": "In our tests on 28 metals, its plasma frequencies missed the measured ones by 13% in the median and were mostly too high, most of all in the magnets Fe and FeSn, at 1.7 and 2.6 times the measured."}, "notes": ["BoltzTraP2 interpolated the bands from 210 irreducible k-points. The sums over the Fermi surface are at 300 K, without spin–orbit coupling. The plasma frequency is Drude's, unscreened. All electrons are taken to have one mean free path λ, which isn't calculated. Correlations that make electrons heavier are left out.", "These are the figures of the magnetic order that is given, and can change much with that order.", "Where Ce's 4f states lie at the Fermi level, their correlation can make the real velocity and plasma frequency far lower.", "The remaining notes are on the crystal's structure and ground state.", "One compound that might be among its lowest competing phases, Ce₁₅S₂₂ (structure by analogy, space group C2/m, with 37 atoms in its primitive cell), went uncalculated, so the energy above the hull may be too low.", "r²SCAN leaves the 4f electron of trivalent Ce at the Fermi level, which can make an insulator a metal. A partly filled 4f shell has several states in r²SCAN, and a calculation can end in one that is up to 0.1 eV per atom above the lowest.", "r²SCAN can give a metal moments that are too large, or that the real one lacks, and can choose the wrong order."], "caution": "Some of these results are doubtful; see the notes after them.", "values": {"plasma_frequency_eV": 0.49, "rms_fermi_velocity_1e5_m_per_s": 1.13, "resistivity_times_mean_free_path_1e-16_ohm_m2": 392, "lowest_plasma_frequency_eV": 0.45, "highest_plasma_frequency_eV": 0.52, "resistivity_times_mean_free_path_along_best_axis_1e-16_ohm_m2": 287, "resistivity_times_mean_free_path_along_worst_axis_1e-16_ohm_m2": 523, "spin_polarisation_of_current_percent": 54}, "structure": {"cell": {"a": 7.572, "b": 4.098, "c": 15.665}, "sites": [["Ce", "4c", 0.1375, 0.25, 0.2074], ["Ce", "4c", 0.2631, 0.25, 0.9577], ["S", "4c", 0.0123, 0.25, 0.392], ["S", "4c", 0.1507, 0.25, 0.7803], ["S", "4c", 0.3732, 0.25, 0.5682]], "relaxed_in": "r²SCAN", "starting_structure": "a measured one from the Crystallography Open Database"}, "ground_state": {"method": "r²SCAN", "program": "dft", "energy_above_hull_meV_per_atom": 0, "magnetic_order": "ferromagnetic", "kind_of_order_is_decided_in_this_method": false}, "notes_on_the_results": {"notes": ["The plasma frequency is 0.52 eV along c, 0.49 along b and 0.45 along a, with a root mean square of 0.49.", "The resistivity times λ is 287 × 10⁻¹⁶ Ω m² along b, 444 along c and 523 along a, with a harmonic mean of 392.", "The mean plasma frequency is 0.43 eV for the majority spin and 0.23 eV for the minority spin, which add in squares. In these sums the two spins have 0.16 and 0.01 states per eV and atom, with root-mean-square velocities of 1.02 and 2.37 × 10⁵ m/s. With one relaxation time, the current's spin polarisation is 54%, in favour of the majority spin.", "In this method it has few carriers, whose number rests on a slight overlap of the bands, so these figures are only rough.", "The remaining notes are on the crystal's structure and ground state.", "Learned potentials relaxed some other structures of this formula and put them higher, and DFT didn't calculate them, so one may still be lower.", "The magnetic order is undecided, since the lowest states are too close to rank with confidence.", "The ground state's bands, in r²SCAN, touch or overlap only slightly, and that functional can close a real gap."]}, "run_times": {"this_property": ["r²SCAN single point with band energies, with its SCF unconverged, 5 runs (20 atoms, 180 k-points, spin-polarised): from 4.6 min (bands at 84 k-points) to 6.2 min (bands at 320 k-points) on 16 vCPUs (AMD EPYC), summing to 26 min.", "r²SCAN single point with band energies, 5 runs (20 atoms, 180 k-points, spin-polarised): from 17 min (bands at 84 k-points) to 23 min (bands at 42 k-points) on 16 vCPUs (AMD EPYC), summing to 1.7 h.", "BoltzTraP2, band interpolation and Boltzmann transport, 3 runs (20 atoms, 15 bands): from 4 s (42 irreducible k-points) to 4 s (210 irreducible k-points) on 4 vCPUs (AMD EPYC), summing to 12 s.", "Together these used 34 vCPU-hours."]}}